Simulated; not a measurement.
{"formula": "GaMo4S8", "space_group": "F-43m", "property": "relaxed structure and ground state", "method": {"name": "RPBE", "program": "dft", "in_general": "The crystal is relaxed with density functional theory in a plane-wave PAW code, using RPBE, a GGA functional, with spin. DFT starts from a learned potential's guess (PET-MAD or PET-OMat) where that lies near the starting structure, and from the starting structure too where the guess goes far. A few collinear magnetic orders are tried wherever a moment survives, and the relaxation keeps the starting symmetry unless such an order lowers it. All this is at 0 K, for perfectly ordered crystals, without zero-point energy, spin–orbit coupling, a Hubbard U or long-range dispersion forces.", "caveats": ["The ground state's runs didn't search the filling of the open d or f shell, so a state of lower energy, perhaps with a gap, may have been missed."]}, "values": {"volume_Å3_per_atom": 18.73, "density_g_per_cm3": 4.84, "formation_energy_eV_per_atom": -0.693, "band_gap_eV": 0.0, "magnetic_order": "ferromagnetic", "net_spin_moment_μB_per_formula_unit": 1.0, "largest_atomic_spin_moment_μB": 0.16}, "structure": {"cell": {"a": 9.913}, "sites": [["Ga", "4a", 0, 0, 0], ["Mo", "16e", 0.3983, 0.3983, 0.3983], ["S", "16e", 0.136, 0.136, 0.136], ["S", "16e", 0.6321, 0.6321, 0.6321]], "relaxed_in": "RPBE", "starting_structure": "a measured one from the Crystallography Open Database", "before_relaxation": {"space_group": "F-43m", "cell": {"a": 9.74}, "sites": [["Ga", "4a", 0, 0, 0], ["Mo", "16e", 0.3974, 0.3974, 0.3974], ["S", "16e", 0.135, 0.135, 0.135], ["S", "16e", 0.6343, 0.6343, 0.6343]]}}, "measured": ["Measured at an unlisted temperature: a = 9.740 Å (Journal of Solid State Chemistry, 1984; COD 1008242). The relaxed volume is 5.4% larger. In the measured cell, the relaxed fractional coordinates put every atom within 0.04 Å of its measured place."], "notes_on_the_results": {"notes": ["Relaxed GaMo₄S₈: space group F-43m, 13 atoms in the primitive cell, 18.73 Å³ per atom, 4.84 g/cm³", "Neighbours: Ga has 4 S at 2.33 Å [GaS₄ tetrahedron]. Mo has 6 S (3 at 2.36 and 3 at 2.64 Å) and 3 Mo at 2.85 Å [MoS₆ octahedron, uneven bonds, angles 74 to 104°]. S1 has 1 Ga at 2.33 Å and 3 Mo at 2.64 Å. S2 has 3 Mo at 2.36 Å.", "Formation energy: −0.693 eV per atom, from α-Ga (space group Cmce), bcc Mo (space group Im-3m) and orthorhombic S₈ (space group Fddd).", "Magnetism: undecided, since a rougher run with opposed spins, which are slight within the atomic spheres, ended near or below parallel spins and wasn't followed up. The results here are for the lowest of the other states, which is ferromagnetic, with a net moment of 1.00 μB per formula unit (μ₀M = 0.048 T). The moments within atomic spheres, whose radii are about 0.4 of each atom's shortest bond and so grow with it, are Mo 0.16 μB.", "No state is clearly lower than this one, of those found from 20 collinear starts. With the full k-points, and relaxed only where that promised a gain, the best other state, which has no moments, lies 9.2 meV per Mo higher. One rougher run, whose opposed spins are slight within the atomic spheres, ended 2.2 meV per Mo above parallel spins, and isn't counted among the other states. So their lead may be smaller, and none is counted.", "The starting symmetry leaves electrons in a partly filled degenerate level, so strains that split it were tried too, and led to this state.", "That distortion strains the crystal by up to 0.3% and shifts atoms by up to 0.03 Å, which is averaged out in the structure above. Before that averaging, Mo has 6 S at 2.35 to 2.66 Å.", "Band gap (RPBE): none, so it is a metal. Its Fermi level lies about 0.2 eV below a gap of about 0.8 eV, with 1 hole between them for every 13 atoms. The density of states at the Fermi level, averaged over about 0.1 eV, is 0.54 per eV per atom. Its spin polarisation is 81%, in favour of the minority spin. It is a half-metal: the majority spin has a gap of 1.10 eV, with the Fermi level 0.10 eV above the gap's lower edge. But the average reaches an edge of that gap, so the polarisation isn't a half-metal's 100% in the other spin, and the crystal may only be near one."]}, "run_times": {"this_calculation": ["RPBE single point, 24 runs: from 4 s (13 atoms, 5×5×5 k-mesh, light settings) to 17 s (13 atoms, 5×5×5 k-mesh, spin-polarised, light settings) on 4 vCPUs (AMD EPYC), summing to 4.0 min.", "RPBE single point, 2 runs (26 atoms, 64 k-points, spin-polarised, light settings): 8 to 10 s each on 16 vCPUs (AMD EPYC).", "RPBE relaxation, 4 runs (13 atoms, spin-polarised): from 7 s (6×6×6 k-mesh, 6 steps) to 22 s (192 k-points, 6 steps) on 16 vCPUs, summing to 54 s.", "RPBE single point with band energies (13 atoms, 7×7×7 k-mesh, bands at 106 k-points, spin-polarised): 20 s on 16 vCPUs (AMD EPYC).", "RPBE single point with band energies (13 atoms, 7×7×7 k-mesh, bands at 7 k-points, spin-polarised): 25 s on 4 vCPUs (AMD EPYC).", "Together these used 42 vCPU-minutes."]}}